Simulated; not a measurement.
{"formula": "NaPbTi2O6", "space_group": "C2/c", "property": "plasma frequency and Fermi velocity", "method": {"name": "r²SCAN", "program": "The DFT code and BoltzTraP2 26.3.1", "known_error": "In our tests on 28 metals, its plasma frequencies missed the measured ones by 13% in the median and were mostly too high, most of all in the magnets Fe and FeSn, at 1.7 and 2.6 times the measured."}, "notes": ["BoltzTraP2 interpolated the bands from 12359 irreducible k-points. The sums over the Fermi surface are at 300 K, without spin–orbit coupling. The plasma frequency is Drude's, unscreened. All electrons are taken to have one mean free path λ, which isn't calculated. Correlations that make electrons heavier are left out."], "caution": "Some of these results are doubtful; see the notes after them.", "structure": {"cell": {"a": 10.534, "b": 9.859, "c": 6.214, "beta": 111.44}, "sites": [["Na", "4e", 0, 0.2309, 0.25], ["Pb", "4e", 0, 0.5996, 0.25], ["Ti", "8f", 0.1931, 0.0828, 0.7286], ["O", "8f", 0.1186, 0.4182, 0.1487], ["O", "8f", 0.1332, 0.2496, 0.656], ["O", "8f", 0.1379, 0.0123, 0.9551]], "relaxed_in": "r²SCAN", "starting_structure": "a calculated one from the Alexandria database"}, "values": {"plasma_frequency_eV": 0.71, "rms_fermi_velocity_1e5_m_per_s": 1.45, "resistivity_times_mean_free_path_1e-16_ohm_m2": 152, "lowest_plasma_frequency_eV": 0.16, "highest_plasma_frequency_eV": 1.2, "resistivity_times_mean_free_path_along_best_axis_1e-16_ohm_m2": 54.8, "resistivity_times_mean_free_path_along_worst_axis_1e-16_ohm_m2": null}, "ground_state": {"method": "r²SCAN", "program": "dft", "energy_above_hull_meV_per_atom": 114, "magnetic_order": "none"}, "notes_on_the_results": {"notes": ["The plasma frequency is 1.20 eV along c, 0.24 normal to the bc plane and 0.16 along b, with a root mean square of 0.71. On their own k-mesh, these sums have 0.14 states per eV and atom at the Fermi level.", "The resistivity times λ is 54.8 × 10⁻¹⁶ Ω m² along c, 1000 normal to the bc plane and 1900 along b, with a harmonic mean of 152. A product of over 999 isn't given as a value, since it is only rough, and the k-mesh's noise can make it far too low.", "A plasma frequency under 0.2 eV may be mostly the k-mesh's noise.", "Its free electrons move almost only along one direction. Such a metal often opens a gap by a Peierls distortion, which needs a larger cell or less symmetry than the relaxation allows.", "In this method it has few carriers, whose number rests on a slight overlap of the bands, so these figures are only rough.", "The remaining notes are on the crystal's structure and ground state.", "The ground state's bands, in r²SCAN, touch or overlap only slightly, and that functional can close a real gap."]}, "run_times": {"this_property": ["r²SCAN single point with band energies, 22 runs (20 atoms, 168 k-points): from 19 s (bands at 84 k-points) to 2.4 min (bands at 1,373 k-points) on 16 vCPUs, summing to 22 min.", "BoltzTraP2, band interpolation and Boltzmann transport, 4 runs (20 atoms, 2 bands): from 2 s (84 irreducible k-points) to 9 s (1,506 irreducible k-points) on 4 vCPUs (AMD EPYC), summing to 17 s.", "BoltzTraP2, band interpolation and Boltzmann transport, 2 runs (20 atoms, 2 bands): 38 s (4,284 irreducible k-points) and 6.5 min (12,359 irreducible k-points) on 32 vCPUs.", "Together these used 9.6 vCPU-hours."]}}